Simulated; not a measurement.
{"formula": "HfPd6Sb", "space_group": "P4/mmm", "property": "Mössbauer parameters", "of": {"nucleus": "121Sb"}, "method": {"name": "r²SCAN", "program": "dft", "known_error": "In our tests its isomer shifts missed 16 measured ones by 0.5 mm/s on average, and its quadrupole couplings missed 83 measured ones of various elements, three of them Sb's, by 10% in the median."}, "notes": ["The parameters are for atoms at rest. Velocities are for the γ ray of 37.13 keV. The coupling is eQVzz, for the ground level's tabulated quadrupole moment Q of −543 mb (Stone, IAEA, INDC(NDS)-0833, 2021).", "The isomer shift is against InSb, from the density at the nucleus by a straight line that is fitted to the measured shifts of 16 sites. In our tests that line put InSb itself at +0.47 mm/s, and not at zero. How well it ranks similar crystals hasn't been tested.", "Spin–orbit coupling is left out, which can move the gradients at and beside Hf and Sb. In our tests it moved some heavy elements' by next to nothing, and Bi's in Bi₂Se₃ by over half."], "values": {"sites": {"Sb": {"isomer_shift_mm_per_s": 1.03, "quadrupole_coupling_mm_per_s": -1.37, "Vzz_1e21_V_per_m2": 3.12, "asymmetry": 0, "Vzz_axis": "along c"}}}, "structure": {"cell": {"a": 5.676, "c": 3.979}, "sites": [["Hf", "1a", 0, 0, 0], ["Pd", "2f", 0, 0.5, 0], ["Pd", "4k", 0.2445, 0.2445, 0.5], ["Sb", "1c", 0.5, 0.5, 0]], "relaxed_in": "r²SCAN", "starting_structure": "a calculated one from the Alexandria database"}, "ground_state": {"method": "r²SCAN", "program": "dft", "energy_above_hull_meV_per_atom": 45, "magnetic_order": "none"}, "notes_on_the_results": {"notes": ["By Löwdin's projections, Sb's valence shell holds 1.59 s and 3.25 p electrons, of which the p orbital along the axis of Vzz holds 1.06 electrons, and the two across it 1.09 each on average. These counts move charge from anions to cations, so they compare only between sites with like neighbours, and to about 0.03 electron. In our tests an imbalance of under 0.2 electron followed the gradient poorly. In a few test crystals an s electron was worth about −19 mm/s of shift, and a p electron +1."]}, "run_times": {"this_property": ["r²SCAN single point with electric field gradients (8 atoms, 3,000 k-points): 20 s on 16 vCPUs (AMD EPYC).", "r²SCAN single point with electric field gradients (8 atoms, 1,408 k-points): 38 s on 4 vCPUs (AMD EPYC).", "r²SCAN single point (8 atoms, 648 k-points): 28 s on 4 vCPUs (AMD EPYC).", "Together these used 9.7 vCPU-minutes."]}}